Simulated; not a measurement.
{"formula": "Sr3Pt4In2", "space_group": "C2/m", "property": "plasma frequency and Fermi velocity", "method": {"name": "r²SCAN", "program": "The DFT code and BoltzTraP2 26.3.1", "known_error": "In our tests on 28 metals, its plasma frequencies missed the measured ones by 13% in the median and were mostly too high, most of all in the magnets Fe and FeSn, at 1.7 and 2.6 times the measured."}, "notes": ["BoltzTraP2 interpolated the bands from 1876 irreducible k-points. The sums over the Fermi surface are at 300 K, without spin–orbit coupling. The plasma frequency is Drude's, unscreened. All electrons are taken to have one mean free path λ, which isn't calculated. Correlations that make electrons heavier are left out."], "structure": {"cell": {"a": 10.995, "b": 4.558, "c": 9.038, "beta": 99.98}, "sites": [["Sr", "2a", 0, 0, 0], ["Sr", "4i", 0.3777, 0, 0.617], ["Pt", "4i", 0.0866, 0, 0.6292], ["Pt", "4i", 0.2688, 0, 0.9135], ["In", "4i", 0.3162, 0, 0.2232]], "relaxed_in": "r²SCAN", "starting_structure": "a calculated one from the Alexandria database"}, "values": {"plasma_frequency_eV": 3.86, "rms_fermi_velocity_1e5_m_per_s": 5.52, "resistivity_times_mean_free_path_1e-16_ohm_m2": 20.0, "lowest_plasma_frequency_eV": 2.24, "highest_plasma_frequency_eV": 5.15, "resistivity_times_mean_free_path_along_best_axis_1e-16_ohm_m2": 12.2, "resistivity_times_mean_free_path_along_worst_axis_1e-16_ohm_m2": 47.0}, "ground_state": {"method": "r²SCAN", "program": "dft", "energy_above_hull_meV_per_atom": 49, "magnetic_order": "none"}, "notes_on_the_results": {"notes": ["The plasma frequency is 5.15 eV along b, 3.61 at 19° from the normal to the ab plane and 2.24 at 19° from a, with a root mean square of 3.86. On their own k-mesh, these sums have 0.46 states per eV and atom at the Fermi level.", "The resistivity times λ is 12.2 × 10⁻¹⁶ Ω m² along b, 21.3 at 20° from the normal to the ab plane and 47.0 at 20° from a, with a harmonic mean of 20.0."]}, "run_times": {"this_property": ["r²SCAN single point with band energies, 8 runs (9 atoms, 200 k-points): from 12 s (bands at 86 k-points) to 28 s (bands at 938 k-points) on 16 vCPUs (AMD EPYC), summing to 3.0 min.", "BoltzTraP2, band interpolation and Boltzmann transport, 4 runs (9 atoms, 6 bands): from 5 s (86 irreducible k-points) to 22 s (1,876 irreducible k-points) on 4 vCPUs, summing to 37 s.", "Together these used 50 vCPU-minutes."]}}